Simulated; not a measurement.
{"formula": "Tl2MnBr4Cl", "space_group": "P4/mmm", "property": "plasma frequency and Fermi velocity", "method": {"name": "r²SCAN+U+rVV10 (U = 1.7 eV on Mn)", "program": "The DFT code and BoltzTraP2 26.3.1", "known_error": "In our tests on 28 metals, its plasma frequencies missed the measured ones by 13% in the median and were mostly too high, most of all in the magnets Fe and FeSn, at 1.7 and 2.6 times the measured."}, "notes": ["BoltzTraP2 interpolated the bands from 550 irreducible k-points. The sums over the Fermi surface are at 300 K, without spin–orbit coupling. The plasma frequency is Drude's, unscreened. All electrons are taken to have one mean free path λ, which isn't calculated. Correlations that make electrons heavier are left out.", "These figures depend on the U, and this method can leave a real Mott insulator metallic.", "These are the figures of the magnetic order that is given, and can change much with that order.", "The remaining notes are on the crystal's structure and ground state.", "r²SCAN+U+rVV10 can choose the wrong magnetic order, or give one to a crystal that really has none."], "caution": "The crystal's structure or ground state is in some doubt; see the notes after the results.", "structure": {"cell": {"a": 7.182, "c": 4.828}, "sites": [["Tl", "2e", 0, 0.5, 0.5], ["Mn", "1a", 0, 0, 0], ["Br", "4j", 0.25, 0.25, 0], ["Cl", "1b", 0, 0, 0.5]], "relaxed_in": "r²SCAN+U+rVV10 (U = 1.7 eV on Mn)", "starting_structure": "a calculated one, made by putting other elements into a structure from the Materials Project or the Crystallography Open Database and relaxing it with the learned potential PET-OMat"}, "values": {"plasma_frequency_eV": 1.65, "rms_fermi_velocity_1e5_m_per_s": 4.55, "resistivity_times_mean_free_path_1e-16_ohm_m2": 83.5, "lowest_plasma_frequency_eV": 1.54, "highest_plasma_frequency_eV": 1.85, "resistivity_times_mean_free_path_along_best_axis_1e-16_ohm_m2": 71.3, "resistivity_times_mean_free_path_along_worst_axis_1e-16_ohm_m2": 91.3, "spin_polarisation_of_current_percent": 100}, "ground_state": {"method": "r²SCAN+U+rVV10", "program": "dft", "energy_above_hull_meV_per_atom": 77, "magnetic_order": "ferromagnetic"}, "notes_on_the_results": {"notes": ["The plasma frequency is 1.54 eV in the ab plane and 1.85 along c, with a root mean square of 1.65.", "The resistivity times λ is 91.3 × 10⁻¹⁶ Ω m² in the ab plane and 71.3 along c, with a harmonic mean of 83.5.", "The mean plasma frequency is 1.65 eV for the majority spin and 0.00 eV for the minority spin, which add in squares. In these sums the two spins have 0.16 and 0.00 states per eV and atom. With one relaxation time, the current's spin polarisation is 100%, in favour of the majority spin.", "The remaining notes are on the crystal's structure and ground state.", "The Mn ions lie on a symmetry axis and, by a rough count from the net moment, may have their d level partly filled, and no run started from a Jahn–Teller distortion that alternates from ion to ion. So r²SCAN+U+rVV10 could have missed a gap that needs such a distortion, or an order of the orbitals or charges.", "The crystal comes out as a metal with its U, which suits insulators: a U favours moments, and an order of charges or orbitals that would open a gap can be missed."]}, "run_times": {"this_property": ["r²SCAN+U+rVV10 single point with band energies, 7 runs (8 atoms, 384 k-points, spin-polarised): from 18 s (bands at 100 k-points) to 70 s (bands at 320 k-points) on 16 vCPUs (Intel Xeon), summing to 3.9 min.", "BoltzTraP2, band interpolation and Boltzmann transport, 4 runs (8 atoms): from 2 s (6 bands, 42 irreducible k-points) to 4 s (4 bands, 550 irreducible k-points) on 4 vCPUs (AMD EPYC), summing to 11 s.", "Together these used 62 vCPU-minutes."]}}